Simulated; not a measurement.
{"what": "The least recoil energy that knocks Rh off a surface, as in sputtering and in the ion step of plasma atomic layer etching", "surface": "bare Rh(100)", "kick": "It's given to the Rh atom, along the outward normal.", "series": "Other records change the material, its ending, the modifier, its coverage, the kicked atoms or the angle.", "method": "Born–Oppenheimer molecular dynamics in plane-wave PAW DFT, with r²SCAN in VASP, a cutoff of 400 eV and no dipole correction. It has a shifted 2×2 mesh, Gaussian smearing of 0.2 eV, whose free energy it follows, and the PAW file Rh.", "search": "The kicked atoms are given one common velocity, and the rest start still, at 0 K. Velocity Verlet moves them on VASP's forces, with no thermostat and a time step that keeps each move under about 0.1 Å. As bonds stretch, the electrons are solved again from spin-polarised starts, and a lower state is taken. A trial near the threshold then goes back to about where that state became the lower. The energy that it still gains is added to the outward motion of the kicked atoms and their ligands. A trial ends once the leading atom has turned back, or has come clear, with whatever it carries, by 2.5 Å more than the covalent radii's sum and at least 4 Å, or by 0.8 Å less once it's over the whole slab and pulled by under 0.2 eV/Å. One that does neither in 1.6 ps or 700 steps, or that nears the slab's next image, counts as not leaving. One that is clear counts as leaving if it has energy to spare. That is its kinetic energy along the normal, less the binding that remains and the numerical drift of the total energy, of which a hot molecule, or one with atoms that weren't kicked, is charged only its rise's share. The binding comes from the slab and the fragment calculated apart, each neutral and as it stands. Kicks are tried until one that takes it off and one that doesn't lie within 6%. That assumes that a stronger kick never does less, which can fail where the atom runs into others or can take them with it. Where that seemed likely, a weaker kick was tried too.", "limits": "This is one site and one direction, and counts only the first flight. What leaves is taken to be neutral, and the electrons stay in their lowest state that was found. Their total spin is free to change, which a real flight may be too quick for, and would then cost more. There are no vibrations, which would spread the threshold, and no spin–orbit coupling, which would lower it for a heavy open-shell atom. It isn't the ion energy at which sputtering begins, since an ion passes on only part of its energy, and that has to be turned outwards.", "check_against_measurements": "Three thresholds in r²SCAN were checked against electron-beam damage. A threshold's largest part is the energy to free an atom, which was checked by 24 elements' cohesive energies, without zero-point or spin–orbit terms. In r²SCAN those are a mean of 0.36 eV (6%) off, and the differences between elements 0.51 eV (25%), of which 94% have the right sign. The three thresholds meet the marks that were set beforehand, but those differences miss theirs, of 20%, so a comparison between elemental solids is rough. Rh's own cohesive energy is 5.50 eV, 4.4% under the measured one (Kittel, 2005).", "slab": "Rh₈₀, over 115 Å². The slab was cut from the bulk crystal, with 5 atomic layers. The lowest 2 are held at the bulk's places. Its lattice is r²SCAN+rVV10's, from our DFT code. Its free atoms were relaxed in r²SCAN in VASP, to a largest force of 0.02 eV/Å. The relaxation was local, and in this one cell, so it can miss a reconstruction of the real face.", "threshold_in_r²SCAN": {"eV": 6.66, "between_eV": [6.627, 6.992], "found": "where the spare energy vanishes, by interpolation", "the_Rh_leaves_just_above_it_as": "Rh", "ratio_to_the_frozen_removal_energy": 1.08}, "the_kicked_atoms": {"about": "In r²SCAN, before the kick. Bonds are judged by distance, up to 1.25 times the covalent radii's sum, but none is counted between a compound's cations, and only one for an H on a non-metal. Bader's charges scatter by about 0.1 e between like atoms.", "kicked_mass_Da": 102.9, "depth_of_the_Rh_under_the_highest_atom_Å": 0.0, "bonds_to_the_rest_Å": {"Rh–Rh": [2.62, 2.63, 2.63, 2.63, 2.68, 2.68, 2.68, 2.68]}, "Bader_charges_e": {"the_kicked_Rh": -0.04, "mean_of_the_atoms_that_hold_it": {"Rh": 0.01}}}, "frozen_removal_energy": {"about": "The energy to take the kicked atoms far away with every atom frozen, theirs and the slab's, as single points on the r²SCAN structure. The slab and the free atoms are each neutral, and each the lowest that a few starting spins led to. The other methods start from r²SCAN's electronic states, and only rVV10 has long-range dispersion. Nothing relaxes, so it's more than a desorption energy.", "eV": {"r²SCAN": 6.19, "r²SCAN+rVV10": 6.59, "PBEsol": 7.6, "RPBE": 5.53}, "the_methods": "agree that it costs energy", "spread_eV": 2.08, "spread_%_of_r²SCAN's": 33.6, "moments_in_r²SCAN_μB": {"free Rh": 3, "the slab that is left": 0.0}}, "trials_in_r²SCAN": [{"kick_eV": 6.627, "outcome": "Rh comes clear, but would fall back", "after_fs": 254, "steps_calculated": 60, "highest_rise_Å": 4.23, "kinetic_energy_along_the_normal_eV": 0.22, "spare_eV": -0.03, "drift_of_the_total_energy_%_of_the_kick": 0.0}, {"kick_eV": 6.992, "outcome": "Rh leaves", "after_fs": 236, "steps_calculated": 59, "highest_rise_Å": 4.39, "kinetic_energy_along_the_normal_eV": 0.42, "binding_that_remains_eV": 0.15, "spare_eV": 0.29, "gained_by_changes_of_spin_state_eV": 0.27, "drift_of_the_total_energy_%_of_the_kick": -0.3}, {"kick_eV": 8.97, "outcome": "Rh leaves", "after_fs": 158, "steps_calculated": 60, "highest_rise_Å": 4.59, "kinetic_energy_along_the_normal_eV": 2.56, "binding_that_remains_eV": 0.14, "spare_eV": 2.39, "gained_by_changes_of_spin_state_eV": 0.18, "drift_of_the_total_energy_%_of_the_kick": 0.3}], "least_energy_of_a_particle_that_could_give_the_kick": {"about": "By the kinematics of one elastic head-on collision, from the r²SCAN threshold. They hold only for one direct hit from behind the atom, as by an electron that has crossed a thin foil, and aren't thresholds for a plasma's ions.", "an_ion_eV": {"He": 46.2, "Ne": 12.1, "Ar": 8.26, "Kr": 6.73, "Xe": 6.76}, "an_electron_keV": 251.0}, "tests_of_the_method": {"The frozen removal energy in r²SCAN on a Γ-centred 3×3 mesh": {"eV": 6.19, "difference_eV": 0.0, "difference_%": 0.0}}, "structure": {"about": "In Å, with atoms counted from 0.", "cell": [[10.714, 0.0, 0.0], [0.0, 10.714, 0.0], [0.0, 0.0, 21.5]], "symbols": ["Rh", "Rh", "Rh", "Rh", "Rh", "Rh", "Rh", "Rh", "Rh", "Rh", "Rh", "Rh", "Rh", "Rh", "Rh", "Rh", "Rh", "Rh", "Rh", "Rh", "Rh", "Rh", "Rh", "Rh", "Rh", "Rh", "Rh", "Rh", "Rh", "Rh", "Rh", "Rh", "Rh", "Rh", "Rh", "Rh", "Rh", "Rh", "Rh", "Rh", "Rh", "Rh", "Rh", "Rh", "Rh", "Rh", "Rh", "Rh", "Rh", "Rh", "Rh", "Rh", "Rh", "Rh", "Rh", "Rh", "Rh", "Rh", "Rh", "Rh", "Rh", "Rh", "Rh", "Rh", "Rh", "Rh", "Rh", "Rh", "Rh", "Rh", "Rh", "Rh", "Rh", "Rh", "Rh", "Rh", "Rh", "Rh", "Rh", "Rh"], "positions": [[1.339, 1.339, 2.0], [1.339, 4.018, 2.0], [1.339, 6.696, 2.0], [1.339, 9.375, 2.0], [4.018, 1.339, 2.0], [4.018, 4.018, 2.0], [4.018, 6.696, 2.0], [4.018, 9.375, 2.0], [6.696, 1.339, 2.0], [6.696, 4.018, 2.0], [6.696, 6.696, 2.0], [6.696, 9.375, 2.0], [9.375, 1.339, 2.0], [9.375, 4.018, 2.0], [9.375, 6.696, 2.0], [9.375, 9.375, 2.0], [2.678, 2.678, 3.894], [2.678, 5.357, 3.894], [2.678, 8.036, 3.894], [2.678, 0.0, 3.894], [5.357, 2.678, 3.894], [5.357, 5.357, 3.894], [5.357, 8.036, 3.894], [5.357, 0.0, 3.894], [8.036, 2.678, 3.894], [8.036, 5.357, 3.894], [8.036, 8.036, 3.894], [8.036, 0.0, 3.894], [0.0, 2.678, 3.894], [0.0, 5.357, 3.894], [0.0, 8.036, 3.894], [0.0, 0.0, 3.894], [4.018, 4.018, 5.802], [4.018, 6.696, 5.802], [4.018, 9.375, 5.802], [4.018, 1.339, 5.802], [6.696, 4.018, 5.802], [6.696, 6.696, 5.802], [6.696, 9.375, 5.802], [6.696, 1.339, 5.802], [9.375, 4.018, 5.802], [9.375, 6.696, 5.802], [9.375, 9.375, 5.802], [9.375, 1.339, 5.802], [1.339, 4.018, 5.802], [1.339, 6.696, 5.802], [1.339, 9.375, 5.802], [1.339, 1.339, 5.802], [5.358, 5.357, 7.731], [5.357, 8.035, 7.73], [5.357, 0.0, 7.732], [5.357, 2.679, 7.731], [8.036, 5.357, 7.73], [8.035, 8.036, 7.732], [8.036, 0.0, 7.731], [8.036, 2.679, 7.733], [0.001, 5.357, 7.732], [0.0, 8.036, 7.729], [0.0, 0.0, 7.732], [0.0, 2.679, 7.731], [2.679, 5.357, 7.731], [2.678, 8.035, 7.732], [2.679, 0.0, 7.73], [2.679, 2.679, 7.733], [6.697, 6.698, 9.551], [6.697, 9.374, 9.549], [6.697, 1.339, 9.55], [6.697, 4.017, 9.551], [9.375, 6.698, 9.55], [9.374, 9.374, 9.551], [9.374, 1.34, 9.549], [9.374, 4.018, 9.551], [1.34, 6.698, 9.551], [1.34, 9.374, 9.549], [1.34, 1.34, 9.55], [1.34, 4.018, 9.551], [4.017, 6.697, 9.55], [4.017, 9.374, 9.55], [4.017, 1.339, 9.55], [4.018, 4.017, 9.551]], "held_atoms": [0, 1, 2, 3, 4, 5, 6, 7, 8, 9, 10, 11, 12, 13, 14, 15, 16, 17, 18, 19, 20, 21, 22, 23, 24, 25, 26, 27, 28, 29, 30, 31], "kicked_atoms": [64], "direction_of_the_kick": [0, 0, 1], "moves_of_over_0.2_Å_by_the_end_of_the_trial_at_6.992_eV": {"Rh 64": [0.0, 0.01, 4.39]}}, "run_times": ["r²SCAN relaxation in VASP (80 atoms): 1,539 s on 32 vCPUs (Intel Xeon).", "single point in VASP (r²SCAN), 7 runs (79 to 80 atoms): 518 to 2,229 s each on 32 vCPUs (AMD EPYC, Intel Xeon).", "single points of a free atom or molecule in VASP, in several spin states (r²SCAN) (1 atoms): 676 s on 16 vCPUs (AMD EPYC).", "a leg of a r²SCAN trajectory in VASP, 18 runs (80 atoms): 2,996 to 17,158 s each on 32 vCPUs (AMD EPYC, Intel Xeon).", "single points in VASP (r²SCAN, r²SCAN+rVV10, PBEsol, RPBE), 2 runs (79 to 80 atoms): 599 to 695 s each on 32 vCPUs (AMD EPYC, Intel Xeon).", "single points of a free atom or molecule in VASP, in several spin states (r²SCAN, r²SCAN+rVV10, PBEsol, RPBE) (1 atoms): 575 s on 16 vCPUs (AMD EPYC).", "r²SCAN single point in VASP, with Bader's charges by critic2 (80 atoms): 414 s on 32 vCPUs (AMD EPYC)."]}